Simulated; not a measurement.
{"formula": "AgMg2InSe4", "space_group": "Cm", "property": "point defect", "of": {"defect": "N on Se's site", "site": ["Se", "2a", 0.1876, 0, 0.2022]}, "method": {"name": "HSE06 supercell at one k-point, with the atoms held where r²SCAN+rVV10 left them after a search in PBEsol, and corrected for its size", "program": "VASP 6.6.1, with our DFT code for the band gap and the permittivities, and pydefect 0.10.1 for the correction"}, "notes": ["Charges from +1 to −1 were calculated, in a supercell of 48 atoms whose images lie 10.1 Å apart. There, at one mean-value k-point, away from Γ, VASP relaxed twelve defect structures with PBEsol, and then, with r²SCAN+rVV10, the best at each charge that the defect held. A relaxation stops, often at its first step in the second functional, once it is predicted to gain under 4 meV more in the first or 8 meV in the second, and that gain is counted. One that runs out of steps may have up to 50 meV left. The size correction (after Kumagai and Oba) uses a static permittivity of 8.3 to 9.8 by axis. Of three sites it is on the one that is lowest at a charge of −1, by 0.02 and 0.42 eV in PBEsol. Its other charges were started only there, and on another site its levels may differ. Of the four sites that Se has, only three were calculated.", "Only the nearest neighbours are listed, so longer bonds may be left out.", "The remaining notes are on the crystal's structure and ground state.", "r²SCAN+rVV10 puts Cu's and Ag's filled d levels too high, so such a compound's gap is typically 0.6 to 1.1 eV too narrow, and can close."], "caution": "Some of these results are doubtful; see the notes after them.", "values": {"host_band_gap_eV": 1.16, "stable_charges": [0, -1], "transition_levels": [{"charges": "0/-1", "above_valence_band_eV": null, "below_conduction_band_eV": null}]}, "structure": {"cell": {"a": 15.444, "b": 4.238, "c": 7.34, "beta": 117.11}, "sites": [["Ag", "2a", 0, 0, 0], ["Mg", "2a", 0.2277, 0, 0.5757], ["Mg", "2a", 0.7388, 0, 0.0929], ["In", "2a", 0.4761, 0, 0.52], ["Se", "2a", 0.1876, 0, 0.2022], ["Se", "2a", 0.413, 0, 0.7843], ["Se", "2a", 0.6687, 0, 0.6945], ["Se", "2a", 0.9296, 0, 0.2799]], "relaxed_in": "r²SCAN+rVV10", "starting_structure": "a calculated one, made by putting other elements into a structure from the Materials Project or the Crystallography Open Database and relaxing it with the learned potential PET-OMat"}, "ground_state": {"method": "r²SCAN+rVV10", "program": "our DFT code", "energy_above_hull_meV_per_atom": 36, "magnetic_order": "none"}, "notes_on_the_results": {"notes": ["VASP then ran HSE06 on two of the defect's structures and on the perfect cell, with the atoms held. Those are the states that were stable in r²SCAN or might become so, and the hybrid hasn't tested any other charge. The valence-band top is the perfect cell's highest level, moved by r²SCAN's step from its k-point to the true top, and the gap of 1.2 eV is HSE06's by our DFT code.", "A carrier that is widely spread in r²SCAN isn't shown to be localised in the hybrid. In so small a cell its exchange with itself and the size correction then make its level too deep, so that isn't settled. In our tests such acceptors came out 0.15 to 0.35 eV deeper than measured.", "As the Fermi level rises through the gap, the defect's charge goes from 0 to −1. (0/−1) isn't settled, and came out 0.30 eV above the valence-band top and 0.86 eV below the conduction-band bottom. No positive state was found to be stable in the gap.", "Counting from the valence-band top, the study from r²SCAN+rVV10's energies, in the same gap, has (0/−1) at 0.12 eV.", "At a charge of −1, it has 3 Mg at 1.99 Å and 1 Ag at 2.17 Å, where Se had 3 Mg at 2.52 Å and 1 Ag at 2.58 Å. At a charge of 0, with one unpaired electron and 63% of the atoms' spin on three Se and one Ag, it has 3 Mg at 1.99 Å and 1 Ag at 2.16 Å, where Se had 3 Mg at 2.52 Å and 1 Ag at 2.58 Å.", "At a charge of −1 at least one starting structure didn't settle, or rearranged the whole cell, and is left out."], "on_the_method": {"known_error": "Only two deep acceptors' levels were checked, which were 0.06 and 0.13 eV deeper than measured."}}, "run_times": {"this_property": ["Our DFT code, r²SCAN single point, 2 runs (8 atoms): 10 s (48 k-points) and 22 s (200 k-points) on 4 vCPUs (AMD EPYC).", "Our DFT code, r²SCAN single point with band energies (8 atoms, 120 k-points, bands at 146 k-points): 12 s on 16 vCPUs (AMD EPYC).", "Our DFT code, r²SCAN single point with band energies (8 atoms, 120 k-points, bands at 21 k-points): 20 s on 4 vCPUs (AMD EPYC).", "Our DFT code, HSE06 single point with band energies (8 atoms, 80 k-points, bands at 1 k-point): 86 s on 16 vCPUs (AMD EPYC).", "Our DFT code, r²SCAN single point with band energies (8 atoms, 108 k-points, bands at 4 k-points): 17 s on 4 vCPUs (AMD EPYC).", "Our DFT code, r²SCAN DFPT Γ-point phonons, permittivity and Born charges with their ground state (8 atoms, 200 k-points, further k-points of its own for the field's response): 2.0 min on 16 vCPUs (AMD EPYC).", "pydefect, finite-size charge corrections, 16 runs: 2 to 4 s each on 4 vCPUs (AMD EPYC), summing to 42 s.", "Its runs, timed or not, include those on the perfect crystal, and the semilocal search for the defect's structures."]}}